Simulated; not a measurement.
{"formula": "FeCuP6", "space_group": "C2/m", "property": "relaxed structure and formation energy", "method": {"name": "r²SCAN", "program": "dft", "known_error": "On compounds other than oxides and halides in our tests, it missed measured formation enthalpies by 0.06 eV per atom and volumes by 1.6% on average. Its competing phases and elements may have used any of our builds. Put on one zero, their energies agreed within 0.13 meV per atom in nine of ten, but about one magnetic run in fifty ended in another state."}, "notes": ["A learned potential took the relaxation's first steps, and DFT finished it. No distortion of lower symmetry was looked for, except any that an order of spins or orbitals brings, so the crystal may be unstable against one.", "The hull is built from a list of measured and predicted phases of these elements, in the same method. Most of those were relaxed by a learned potential and then loosely by DFT, which in a few left the potential's cell as it was.", "In our tests the cohesive energies of 22 transition metals missed by 0.4 eV per atom on average, and a compound carries its elements' errors in proportion.", "The states at the Fermi level are averaged over about 0.1 eV.", "A label such as P1 counts that element's sites, in the structure's order.", "Our list of phases has no other structure of this formula, so none was compared.", "r²SCAN puts the magnetic metals Cr, Fe and Co too low in energy beside many of their compounds, so one that has been made can seem unstable, most of all where that element is among its competing phases. In our tests, the formation energies of CoSb, Co₂P, Zr₂Co, HfCo₂, FeGe, FeSi and Cr₃Si lay about 0.1 to 0.2 eV per atom above measured ones, but those of Pt's alloys with Cr or Fe (CrPt₃, FePt, FePt₃ and Fe₃Pt) lay about as far below."], "structure": {"cell": {"a": 11.059, "b": 7.8, "c": 7.848, "beta": 134.52}, "sites": [["Fe", "4e", 0.25, 0.25, 0], ["Cu", "4f", 0.25, 0.25, 0.5], ["P", "4i", 0.1385, 0, 0.2792], ["P", "4i", 0.154, 0, 0.0095], ["P", "8j", 0.0133, 0.3588, 0.8683], ["P", "8j", 0.1406, 0.1459, 0.6537]], "relaxed_in": "r²SCAN", "before_relaxation": {"source": "a calculated one from the Alexandria database", "space_group": "C2/m", "cell": {"a": 11.102, "b": 7.827, "c": 7.882, "beta": 134.47}, "sites": [["Fe", "4e", 0.25, 0.25, 0], ["Cu", "4f", 0.25, 0.25, 0.5], ["P", "4i", 0.1371, 0, 0.2784], ["P", "4i", 0.1543, 0, 0.0095], ["P", "8j", 0.0134, 0.358, 0.8687], ["P", "8j", 0.1408, 0.1456, 0.6541]]}}, "values": {"formation_energy_eV_per_atom": -0.181, "energy_above_hull_meV_per_atom": 103, "cohesive_energy_eV_per_atom": 3.79, "band_gap_eV": 0.0, "states_at_fermi_level_per_eV_per_atom": 0.32, "unenhanced_sommerfeld_coefficient_mJ_per_K2_per_mol_of_atoms": 0.76, "density_g_per_cm3": 4.2, "volume_Å3_per_atom": 15.08, "magnetic_order": "none", "dimensions_of_bonding": 3, "is_polar": false, "nearest_neighbours_Å": {"Fe–P": 2.2, "P–P": 2.2, "Cu–P": 2.31}, "neighbours": {"Fe": "6 P (2 at 2.20, 2 at 2.21 and 2 at 2.25 Å) [FeP₆ octahedron, angles 82 to 98°]", "Cu": "6 P (2 at 2.31, 2 at 2.37 and 2 at 2.40 Å) [CuP₆ octahedron, angles 81 to 99°]", "P1": "2 P at 2.24 and 2.31 Å and 2 Cu at 2.31 Å", "P2": "2 P at 2.24 and 2.31 Å and 2 Fe at 2.25 Å", "P3": "1 Fe at 2.20 Å, 2 P at 2.20 and 2.28 Å and 1 Cu at 2.40 Å", "P4": "1 Fe at 2.21 Å, 2 P at 2.23 and 2.28 Å and 1 Cu at 2.37 Å"}, "shortest_distances_of_other_pairs_Å": {"Fe–Fe": 3.9, "Cu–Cu": 3.9, "Fe–Cu": 3.92}, "lowest_mixture_of_other_formulas": [{"formula": "FeP4", "space_group": "C2/c", "share_of_atoms": 0.625, "formation_energy_eV_per_atom": -0.353, "structure_is_from": "the Materials Project"}, {"formula": "CuP2", "space_group": "P2_1/c", "share_of_atoms": 0.375, "formation_energy_eV_per_atom": -0.169, "structure_is_from": "the Materials Project"}], "energy_above_that_mixture_meV_per_atom": 103}, "notes_on_the_results": {"notes": ["Through its 6 P, Fe shares corners with 2 Fe (Fe–P–Fe 120°) and 4 Cu. Through its 6 P, Cu shares corners with 4 Fe and 2 Cu (Cu–P–Cu 115°).", "The formation energy is relative to ferromagnetic bcc Fe, fcc Cu and black P (measured enthalpies usually start from red P or else from white P, which lies higher).", "No lower state came from starting with parallel or opposed spins."]}, "run_times": {"relaxation_and_ground_state": ["The learned potential PET-OMat, first guess at the structure, which DFT may not use (16 atoms): 12 s on 4 vCPUs (Intel Xeon).", "r²SCAN single point (16 atoms, 32 k-points, spin-polarised): 17 s on 4 vCPUs (AMD EPYC).", "r²SCAN single point, 19 runs: from 6 s (16 atoms, 150 k-points, light settings) to 31 s (32 atoms, 72 k-points, spin-polarised, light settings) on 16 vCPUs, summing to 5.5 min.", "r²SCAN relaxation (16 atoms, 180 k-points, 6 steps): 16 s on 16 vCPUs (AMD EPYC).", "r²SCAN single point with band energies (16 atoms, 192 k-points, bands at 242 k-points): 17 s on 16 vCPUs (AMD EPYC).", "Together these used 99 vCPU-minutes."]}}